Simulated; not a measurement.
{"formula": "La2IrSn2", "space_group": "C2/m", "property": "relaxed structure and formation energy", "method": {"name": "r²SCAN", "program": "dft", "known_error": "On alloys and other crystals with few anions or none in our tests, it missed measured formation enthalpies by 0.05 eV per atom and volumes by 1.5% on average. Its competing phases and elements may have used any of our builds. Put on one zero, their energies agreed within 0.13 meV per atom in nine of ten, but about one magnetic run in fifty ended in another state."}, "notes": ["The values with spin–orbit coupling rest on a further run, with no atom moved. All the others leave it out.", "The hull is built from a list of measured and predicted phases of these elements, in the same method. Most of those were relaxed by a learned potential and then loosely by DFT, which in a few left the potential's cell as it was.", "In our tests the cohesive energies of 22 transition metals missed by 0.4 eV per atom on average, and a compound carries its elements' errors in proportion.", "The states at the Fermi level are averaged over about 0.1 eV.", "A label such as La1 counts that element's sites, in the structure's order.", "The formation energy is relative to double hcp La, fcc Ir and grey Sn.", "r²SCAN puts grey tin, the reference for Sn, about 0.1 eV per atom too far below white tin, the metal (against the real difference in Mehl et al., arXiv:2010.07168). So a metal's formation energy can be about 0.1 eV too high for each Sn atom, as our fit to measured intermetallics also finds, with a wide scatter. That changes its energy above the hull only where elemental Sn is a competing phase."], "structure": {"cell": {"a": 12.049, "b": 4.262, "c": 12.606, "beta": 118.66}, "sites": [["La", "4i", 0.0855, 0, 0.3819], ["La", "4i", 0.2805, 0, 0.8559], ["Ir", "4i", 0.4294, 0, 0.2068], ["Sn", "4i", 0.0343, 0, 0.9075], ["Sn", "4i", 0.3711, 0, 0.3882]], "relaxed_in": "r²SCAN", "before_relaxation": {"source": "a guess, made by putting other elements into a known structure and scaling its cell", "space_group": "C2/m", "cell": {"a": 11.85, "b": 4.562, "c": 11.93, "beta": 118.37}, "sites": [["La", "4i", 0.0965, 0, 0.3909], ["La", "4i", 0.293, 0, 0.8555], ["Ir", "4i", 0.4447, 0, 0.193], ["Sn", "4i", 0.0471, 0, 0.9187], ["Sn", "4i", 0.3846, 0, 0.3849]]}}, "values": {"formation_energy_eV_per_atom": -0.848, "energy_above_hull_meV_per_atom": 50, "cohesive_energy_eV_per_atom": 5.15, "band_gap_eV": 0.0, "states_at_fermi_level_per_eV_per_atom": 0.45, "unenhanced_sommerfeld_coefficient_mJ_per_K2_per_mol_of_atoms": 1.05, "density_g_per_cm3": 8.27, "volume_Å3_per_atom": 28.4, "magnetic_order": "none", "formation_energy_with_spin_orbit_eV_per_atom": -0.843, "band_gap_with_spin_orbit_eV": 0.0, "states_at_fermi_level_with_spin_orbit_per_eV_per_atom": 0.46, "dimensions_of_bonding": 3, "is_polar": false, "nearest_neighbours_Å": {"Ir–Sn": 2.7, "La–Ir": 2.99}, "neighbours": {"La1": "2 Ir at 2.99 Å, 6 Sn at 3.22 to 3.43 Å and 1 La at 3.97 Å", "La2": "4 Ir (2 at 3.11, 1 at 3.90 and 1 at 3.94 Å), 7 Sn at 3.33 to 3.52 Å and 1 La at 3.97 Å", "Ir": "3 Sn (1 at 2.70 and 2 at 2.72 Å) and 6 La (4 at 2.99 to 3.11 and 2 at 3.90 to 3.94 Å)", "Sn1": "2 Ir at 2.72 Å, 1 Sn at 2.82 Å and 6 La at 3.22 to 3.52 Å", "Sn2": "1 Ir at 2.70 Å, 1 Sn at 3.03 Å and 7 La at 3.38 to 3.46 Å"}, "lowest_mixture_of_other_formulas": [{"formula": "LaIrSn", "space_group": "P-62m", "share_of_atoms": 0.6, "formation_energy_eV_per_atom": -0.883, "structure_is_from": "the Materials Project"}, {"formula": "LaSn", "space_group": "Cmcm", "share_of_atoms": 0.4, "formation_energy_eV_per_atom": -0.919, "structure_is_from": "the Materials Project"}], "energy_above_that_mixture_meV_per_atom": 50}, "notes_on_the_results": {"notes": ["DFT reaches this structure both by itself and after a learned potential has taken the relaxation's first steps. No distortion of lower symmetry was looked for, except any that an order of spins or orbitals brings, so the crystal may be unstable against one.", "Another structure of this formula, one from Alexandria in space group C2/m too but with its atoms arranged differently, lies 31 meV per atom below the crystal. That structure has a formation energy of −0.879 eV per atom and 27.3 Å³ per atom, and is listed with 10 atoms in its primitive cell. On its own mesh of k-points, that structure's gap is zero in r²SCAN.", "No lower state came from starting with parallel spins."]}, "run_times": {"relaxation_and_ground_state": ["The learned potential PET-MAD, first guess at the structure, which DFT may not use (10 atoms): 15 s on 4 vCPUs (Intel Xeon).", "r²SCAN single point, 3 runs (10 atoms): from 14 s (135 k-points, light settings) to 26 s (40 k-points, spin-polarised) on 4 vCPUs, summing to 58 s.", "r²SCAN single point, 3 runs (10 atoms): from 10 s (320 k-points) to 11 s (135 k-points, spin-polarised, light settings) on 16 vCPUs (AMD EPYC), summing to 32 s.", "r²SCAN relaxation, 3 runs (10 atoms): from 8 s (64 k-points, 4 steps) to 17 s (144 k-points, 7 steps) on 16 vCPUs (AMD EPYC), summing to 36 s.", "r²SCAN single point with band energies (10 atoms, 200 k-points, bands at 294 k-points): 15 s on 16 vCPUs (AMD EPYC).", "r²SCAN single point with density of states (10 atoms, 100 k-points, 800-point k-mesh for the density of states): 12 s on 16 vCPUs (AMD EPYC).", "r²SCAN+SOC single point with density of states (10 atoms, 100 k-points, 800-point k-mesh for the density of states): 71 s on 16 vCPUs (AMD EPYC).", "Together these used 49 vCPU-minutes."]}}